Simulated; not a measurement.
{"material": "amorphous SiO₂/largely crystalline HfO₂ with an oxide layer of 50% Bi and 50% Zr", "family": "dipole layers between amorphous silica and largely crystalline hafnia", "design": {"dopant": "Bi", "codopant": "Zr", "share": 50}, "added_cations_1e14_per_cm2": {"Bi": 3.63, "Zr": 3.63}, "method": "Learned potentials made this structure. NEP89 quenched the two films, and PET-MAD relaxed them, and then, with every mass set to 25 u, melted the middle of the stack at 5000 K, held it at 3200 K for 4.5 ps, cooled it to 1400 K in 9 ps and then to 100 K, and relaxed it. r²SCAN at 500 eV (PAW, Γ point, dipole correction) then relaxed it for up to 12 steps, towards 0.12 eV/Å. Atoms tagged 0 stayed where the potentials put them, and those tagged 2 moved as one body. The undoped stacks' and crystalline oxides' values were calculated beforehand in the DFT code, with the same PAW files. A threshold shift is the vacuum step of a blank, which is the same stack with a layer of HfO₂, less this stack's.", "check_against_measurements": "This method missed its check: for six elements, differences between mean shifts were 0.32 V off, where 0.25 was allowed and predicting no change gives 0.44. That supports a large change's direction, and not its size. The other quantities are unchecked. No measured shift was compared for Bi. No measured shift was compared for Zr.", "limits": "There is no silicon channel, gate metal or fixed charge, and the layer was put at the interface by hand. The potentials have no explicit long-range electrostatics. PET-MAD's energies favour large dipoles more than r²SCAN's do, so it probably exaggerates differences between layers. The slab's free faces can set its gap. The melt's height is fixed by an assumed volume for each oxide, which the added thickness mostly repeats.", "note": "This is one small glass. Its step scatters from glass to glass by 0.6 to 1.2 V, depending on the layer, so only the mean of many is a prediction. A state's shares are as the DFT code divides it among the atoms, and another division would give other shares.", "zero_of_the_shifts": "The blank only adds HfO₂ to HfO₂, which should shift nothing, yet its vacuum step lies 0.26 ± 0.05 V from that of the stack with no layer, for an unknown cause. So the zero of these shifts is unsure by about that much, and those from the blank were mostly more negative than the measured ones.", "threshold_shift_of_all_cells_V": {"mean": -0.333, "standard_error": 0.068, "cells": 127, "mean_from_the_stack_with_no_layer": -0.069}, "r2SCAN": {"vacuum_step_hafnia_less_silica_eV": -0.233, "slab_gap_eV": 3.727, "highest_filled_state_shares": {"Si": 0.0, "O": 0.95, "Hf": 0.04, "Bi": 0.0, "Zr": 0.0}, "lowest_empty_state_shares": {"Si": 0.01, "O": 0.43, "Hf": 0.04, "Bi": 0.5, "Zr": 0.03}, "threshold_shift_V": -1.633, "largest_force_left_eV_per_angstrom": 0.111, "dopants": {"Bi": {"effective_coordination_number": 3.55, "oxygen_bond_angstrom": 2.172, "share_of_its_oxygens_on_Si": 0.62, "share_of_its_oxygens_on_Hf": 0.38}, "Zr": {"effective_coordination_number": 5.85, "oxygen_bond_angstrom": 2.105, "share_of_its_oxygens_on_Si": 0.14, "share_of_its_oxygens_on_Hf": 0.73}}, "Si_O_Si_bridges": 41, "oxygens_on_one_Si": 14, "O_O_bonds": 0}, "structure_from_the_learned_potentials": {"cell_angstrom": [10.5, 10.5, 29.0], "elements": "Si O O O O Si O Si O O O O O O O O Si O O O O Si Si O Si Si Si Si O O O O O O O O O Si O O O Si Si O O O Si O Si Si Si Si O O Si O O O O O O O Si Si O O Si Si O Si O O O O O O O Hf O O O O O O Hf Hf Hf Hf Hf Hf Hf O O Hf Hf Hf Hf Hf Hf Hf Hf Hf Hf O O O O O Hf O O O Hf O O Hf O O O O O O O O O O O O O Hf O O Hf O O O O O Hf O O O O O Bi Zr Bi O O O Bi O O O Zr O O O O O O O Zr Bi O Zr", "tags": "0000011001100101111111111000100010000001101111100111010010010100111111102211121211121211122221211111122122122111212211122212221222112222111221121111111111111111111111", "positions_angstrom": [[9.438, 1.567, 7.192], [3.667, 6.087, 7.351], [10.252, 8.343, 5.572], [7.912, 2.169, 7.345], [0.241, 3.894, 8.473], [0.438, 8.762, 13.547], [9.425, 9.3, 13.472], [0.986, 3.529, 7.1], [6.335, 0.138, 7.106], [6.629, 6.07, 11.663], [4.021, 9.523, 12.992], [3.45, 8.221, 8.875], [4.907, 9.695, 5.215], [9.574, 2.111, 16.238], [9.073, 8.654, 8.071], [3.047, 1.237, 12.203], [0.317, 6.22, 12.078], [5.688, 0.319, 11.209], [0.651, 5.806, 10.544], [10.383, 1.167, 11.024], [5.36, 8.298, 11.154], [6.321, 7.182, 10.537], [9.346, 2.42, 11.422], [1.551, 4.422, 15.869], [10.159, 4.919, 9.591], [6.342, 1.71, 7.462], [2.511, 9.424, 8.285], [1.383, 8.343, 5.775], [5.581, 10.242, 15.881], [2.467, 2.821, 7.222], [5.47, 8.047, 7.155], [5.261, 2.635, 6.646], [7.852, 1.841, 11.043], [9.355, 0.16, 6.411], [1.267, 4.969, 6.426], [10.402, 2.577, 6.336], [9.43, 6.233, 8.812], [3.481, 10.419, 5.626], [10.253, 1.352, 8.586], [1.742, 10.353, 9.397], [5.496, 6.549, 9.278], [2.72, 5.62, 6.105], [2.932, 0.19, 13.398], [9.393, 3.832, 10.543], [5.999, 1.814, 9.065], [6.598, 9.358, 13.258], [2.055, 3.891, 12.757], [7.583, 8.795, 5.826], [6.082, 9.27, 6.291], [6.317, 1.721, 10.685], [5.449, 9.537, 12.192], [9.187, 7.839, 9.402], [2.229, 6.995, 5.341], [10.065, 9.134, 10.106], [9.071, 9.065, 6.482], [2.196, 9.582, 5.056], [1.616, 2.779, 13.821], [1.453, 8.596, 7.381], [3.56, 4.339, 5.438], [7.768, 7.807, 10.159], [3.37, 10.364, 7.267], [9.211, 6.062, 12.294], [4.518, 7.212, 8.164], [3.714, 2.834, 6.125], [9.496, 2.716, 12.985], [1.086, 5.202, 13.082], [4.952, 1.158, 15.362], [7.716, 5.888, 12.867], [1.826, 3.479, 11.182], [0.127, 0.174, 9.765], [5.349, 2.881, 11.34], [3.457, 1.497, 5.195], [0.427, 9.766, 21.917], [3.932, 1.992, 22.125], [4.825, 4.689, 15.179], [2.288, 8.604, 20.212], [5.574, 8.609, 20.237], [7.43, 0.52, 23.506], [5.584, 3.322, 20.098], [7.426, 9.765, 21.919], [5.171, 2.253, 16.509], [7.458, 3.4, 18.208], [2.209, 3.356, 20.33], [5.678, 6.926, 23.937], [7.461, 4.659, 19.802], [3.93, 0.518, 23.505], [5.796, 2.01, 18.412], [7.493, 10.067, 19.78], [5.356, 3.697, 13.461], [2.178, 8.357, 22.402], [9.179, 3.11, 22.421], [9.177, 4.484, 23.891], [2.18, 1.67, 23.941], [9.177, 7.383, 18.599], [5.679, 8.356, 22.401], [0.445, 10.006, 19.783], [2.125, 2.057, 18.744], [2.163, 7.323, 18.582], [3.379, 4.902, 16.504], [3.946, 4.736, 19.839], [3.937, 10.056, 19.808], [7.428, 5.776, 23.516], [3.928, 5.777, 23.516], [0.59, 0.842, 18.21], [9.178, 6.925, 23.937], [5.677, 9.731, 23.869], [7.444, 0.874, 18.134], [2.176, 4.484, 23.89], [5.68, 3.108, 22.422], [3.479, 3.638, 18.107], [3.854, 1.025, 18.368], [0.466, 8.543, 18.339], [0.428, 5.776, 23.515], [7.42, 6.072, 18.281], [3.926, 4.516, 21.936], [0.429, 0.52, 23.505], [5.726, 0.608, 19.978], [5.804, 7.382, 16.47], [9.201, 5.896, 20.001], [0.427, 4.518, 21.935], [5.678, 4.484, 23.89], [7.429, 4.518, 21.936], [5.71, 5.844, 20.111], [0.429, 1.994, 22.126], [9.181, 9.729, 23.87], [2.177, 6.926, 23.935], [3.399, 0.732, 14.887], [3.929, 7.24, 22.12], [0.428, 7.239, 22.118], [9.179, 8.355, 22.402], [2.446, 6.768, 16.528], [9.159, 3.372, 20.244], [2.18, 3.108, 22.422], [9.18, 1.668, 23.943], [7.428, 7.239, 22.119], [7.43, 1.994, 22.127], [0.43, 6.081, 18.102], [2.166, 0.633, 20.206], [0.386, 4.714, 19.817], [5.681, 1.669, 23.944], [2.18, 9.731, 23.87], [2.161, 5.87, 19.982], [9.222, 8.648, 20.281], [3.924, 9.765, 21.917], [7.442, 5.609, 15.994], [5.773, 7.322, 18.646], [7.872, 9.01, 14.838], [1.481, 10.012, 13.529], [7.555, 6.909, 14.146], [5.572, 1.837, 14.02], [3.285, 2.229, 10.469], [0.654, 7.854, 14.859], [9.228, 0.65, 19.882], [7.484, 8.606, 18.408], [0.414, 6.224, 15.97], [4.057, 6.072, 18.235], [9.025, 7.089, 16.519], [0.462, 3.359, 18.374], [0.765, 7.746, 12.294], [7.211, 4.479, 13.485], [3.891, 8.701, 18.136], [3.6, 4.314, 12.83], [10.371, 3.138, 14.775], [4.178, 8.625, 15.939], [9.525, 4.917, 15.18], [9.247, 2.062, 18.251]]}, "structure_after_r2SCAN": {"cell_angstrom": [10.5, 10.5, 29.0], "elements": "Si O O O O Si O Si O O O O O O O O Si O O O O Si Si O Si Si Si Si O O O O O O O O O Si O O O Si Si O O O Si O Si Si Si Si O O Si O O O O O O O Si Si O O Si Si O Si O O O O O O O Hf O O O O O O Hf Hf Hf Hf Hf Hf Hf O O Hf Hf Hf Hf Hf Hf Hf Hf Hf Hf O O O O O Hf O O O Hf O O Hf O O O O O O O O O O O O O Hf O O Hf O O O O O Hf O O O O O Bi Zr Bi O O O Bi O O O Zr O O O O O O O Zr Bi O Zr", "tags": "0000011001100101111111111000100010000001101111100111010010010100111111102211121211121211122221211111122122122111212211122212221222112222111221121111111111111111111111", "positions_angstrom": [[9.438, 1.567, 7.192], [3.667, 6.087, 7.351], [10.252, 8.343, 5.572], [7.912, 2.169, 7.345], [0.241, 3.894, 8.473], [0.681, 8.595, 13.599], [9.753, 9.322, 13.56], [0.986, 3.529, 7.1], [6.335, 0.138, 7.106], [6.713, 6.006, 11.596], [4.41, 9.532, 13.123], [3.45, 8.221, 8.875], [4.907, 9.695, 5.215], [9.683, 1.9, 16.269], [9.073, 8.654, 8.071], [3.119, 1.061, 12.224], [0.384, 6.132, 12.078], [5.717, 0.285, 11.071], [0.686, 5.749, 10.528], [10.408, 1.155, 11.025], [5.436, 8.257, 11.185], [6.359, 7.143, 10.516], [9.359, 2.393, 11.431], [1.623, 4.207, 15.876], [10.155, 4.906, 9.592], [6.342, 1.71, 7.462], [2.511, 9.424, 8.285], [1.383, 8.343, 5.775], [5.784, 9.982, 15.688], [2.467, 2.821, 7.222], [5.47, 8.047, 7.155], [5.261, 2.635, 6.646], [7.892, 1.808, 10.991], [9.355, 0.16, 6.411], [1.267, 4.969, 6.426], [10.402, 2.577, 6.336], [9.43, 6.233, 8.812], [3.481, 10.419, 5.626], [10.253, 1.352, 8.586], [1.751, 10.359, 9.39], [5.499, 6.539, 9.266], [2.72, 5.62, 6.105], [3.184, 0.068, 13.467], [9.41, 3.81, 10.557], [5.994, 1.864, 9.044], [7.066, 9.472, 12.936], [2.115, 3.777, 12.761], [7.583, 8.795, 5.826], [6.082, 9.27, 6.291], [6.346, 1.715, 10.643], [5.697, 9.544, 12.132], [9.205, 7.835, 9.397], [2.229, 6.995, 5.341], [10.097, 9.118, 10.096], [9.071, 9.065, 6.482], [2.196, 9.582, 5.056], [1.641, 2.626, 13.769], [1.453, 8.596, 7.381], [3.56, 4.339, 5.438], [7.781, 7.81, 10.128], [3.37, 10.364, 7.267], [9.272, 6.029, 12.305], [4.518, 7.212, 8.164], [3.714, 2.834, 6.125], [9.487, 2.652, 12.998], [1.126, 5.076, 13.054], [5.187, 0.968, 15.34], [7.758, 5.85, 12.838], [1.94, 3.386, 11.176], [0.137, 0.168, 9.765], [5.378, 2.826, 11.358], [3.457, 1.497, 5.195], [0.574, 9.432, 21.963], [4.078, 1.658, 22.171], [4.902, 4.416, 15.263], [2.419, 8.29, 20.263], [5.704, 8.283, 20.291], [7.577, 0.186, 23.552], [5.716, 3.006, 20.14], [7.573, 9.432, 21.965], [5.46, 1.943, 16.566], [7.618, 3.068, 18.286], [2.37, 3.027, 20.366], [5.825, 6.593, 23.983], [7.596, 4.346, 19.843], [4.076, 0.184, 23.55], [5.989, 1.682, 18.48], [7.652, 9.744, 19.838], [5.425, 3.583, 13.488], [2.325, 8.023, 22.447], [9.326, 2.776, 22.467], [9.324, 4.15, 23.936], [2.326, 1.336, 23.987], [9.3, 7.074, 18.654], [5.826, 8.023, 22.447], [0.592, 9.694, 19.826], [2.276, 1.736, 18.773], [2.292, 7.022, 18.653], [3.451, 4.648, 16.563], [4.072, 4.402, 19.88], [4.091, 9.756, 19.865], [7.574, 5.443, 23.562], [4.075, 5.443, 23.561], [0.734, 0.521, 18.237], [9.324, 6.592, 23.982], [5.824, 9.397, 23.914], [7.613, 0.527, 18.178], [2.323, 4.15, 23.936], [5.826, 2.775, 22.468], [3.582, 3.336, 18.107], [4.029, 0.721, 18.416], [0.6, 8.235, 18.383], [0.575, 5.442, 23.56], [7.543, 5.754, 18.286], [4.073, 4.183, 21.982], [0.576, 0.186, 23.55], [5.888, 0.286, 20.041], [5.883, 7.124, 16.518], [9.319, 5.577, 20.043], [0.574, 4.184, 21.981], [5.825, 4.151, 23.936], [7.576, 4.185, 21.981], [5.842, 5.53, 20.143], [0.576, 1.661, 22.172], [9.328, 9.395, 23.915], [2.324, 6.592, 23.981], [3.589, 0.685, 14.94], [4.075, 6.906, 22.166], [0.574, 6.906, 22.164], [9.326, 8.022, 22.448], [2.572, 6.542, 16.571], [9.313, 3.051, 20.282], [2.327, 2.775, 22.467], [9.326, 1.335, 23.989], [7.575, 6.906, 22.164], [7.577, 1.661, 22.173], [0.543, 5.779, 18.149], [2.313, 0.317, 20.235], [0.514, 4.394, 19.863], [5.828, 1.335, 23.99], [2.326, 9.398, 23.916], [2.288, 5.55, 20.027], [9.367, 8.328, 20.318], [4.07, 9.431, 21.962], [7.549, 5.517, 15.983], [5.89, 7.012, 18.705], [8.048, 8.994, 14.699], [1.847, 9.712, 13.657], [7.576, 6.894, 14.094], [5.763, 1.726, 14.015], [3.35, 2.073, 10.495], [0.795, 7.577, 14.834], [9.386, 0.337, 19.941], [7.594, 8.278, 18.477], [0.524, 6.019, 16.019], [4.162, 5.767, 18.294], [9.15, 6.919, 16.551], [0.619, 3.049, 18.417], [0.894, 7.641, 12.277], [7.237, 4.449, 13.46], [4.032, 8.409, 18.179], [3.649, 4.213, 12.914], [10.431, 2.963, 14.804], [4.318, 8.387, 15.982], [9.606, 4.744, 15.212], [9.404, 1.75, 18.31]]}, "run_times": ["melt and quench of 2 cells with the learned potential PET-MAD, 64 runs (166 atoms): 2,964 to 5,564 s each on 4 vCPUs (AMD EPYC).", "r²SCAN relaxation, 128 runs (166 atoms): 110 to 725 s each on 16 vCPUs (AMD EPYC, Intel Xeon).", "HSE06 single point, 4 runs (166 atoms): 494 to 808 s each on 16 vCPUs (AMD EPYC, Intel Xeon)."]}